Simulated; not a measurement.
{"formula": "Zn2GeSiAs4", "space_group": "I-4", "property": "Pockels effect", "method": {"name": "r²SCAN perturbation theory for χ⁽²⁾, the Raman tensors, the Born charges and the vibrations at Γ, in a clamped cell at 0 K and at low optical frequency", "program": "The DFT code, with our own scripts for combining those by Veithen, Gonze and Ghosez's formula", "known_error": "In our tests on three crystals whose gaps in r²SCAN are under 1.5 eV, CdSe's r was 0.9 times the measured one, GaAs's 1.4 times, and CuCl's had the wrong sign."}, "notes": ["r is in Voigt's notation, with x, y and z along a, b and c. Symmetry gives the entries that aren't listed, and all change sign in the inverted crystal.", "Each largest value is over all polarisations of the light and directions of the field. The field's sense, which isn't given, is the one that makes r positive, and its parts' signs follow that.", "A field E changes the refractive index n by −n³rE/2."], "caution": "Some of these results are doubtful; see the notes after them.", "structure": {"cell": {"a": 5.64, "c": 11.06}, "sites": [["Zn", "2a", 0, 0, 0], ["Zn", "2c", 0, 0.5, 0.25], ["Ge", "2b", 0, 0, 0.5], ["Si", "2d", 0, 0.5, 0.75], ["As", "8g", 0.2431, 0.256, 0.6276]], "relaxed_in": "r²SCAN", "starting_structure": "a calculated one from the Open Quantum Materials Database"}, "values": {"largest_r_pm_per_V": 3.8, "largest_n3r_pm_per_V": 161, "largest_n3r_over_the_permittivity_along_the_field_pm_per_V": 11.7, "of_the_largest_r": {"light_polarised": "at θ = 56° from z and φ = −44° from x", "field": "at θ = 52° from z and φ = −43° from x", "electrons_part_pm_per_V": 4.51, "ions_part_pm_per_V": -0.72, "clamped_permittivity_along_the_field": 13.8, "vibrations_that_give_most": [{"frequency_cm-1": 265, "part_pm_per_V": -0.2, "kinetic_energy": "50% on Ge and 47% on As"}, {"frequency_cm-1": 267, "part_pm_per_V": -0.11, "kinetic_energy": "51% on As and 48% on Ge"}, {"frequency_cm-1": 121, "part_pm_per_V": -0.1, "kinetic_energy": "54% on As, 19% on Zn and 19% on Ge"}]}, "r_pm_per_V": {"r63": -3.38, "r41": -3.23, "r51": 0.21, "r13": 0.17}, "electrons_parts_pm_per_V": {"r63": -3.97, "r41": -3.86, "r51": 0.23, "r13": 0.24}, "ions_parts_pm_per_V": {"r63": 0.59, "r41": 0.63, "r51": -0.02, "r13": -0.07}, "refractive_indices_for_light_polarised": {"across c": 3.47, "along c": 3.521}}, "ground_state": {"method": "r²SCAN", "program": "dft", "energy_above_hull_meV_per_atom": 0, "magnetic_order": "none"}, "notes_on_the_results": {"notes": ["The electrons' response keeps r²SCAN's own gap, which is about 1.0 eV on its k-mesh, though a mesh can miss the band edges. The cell is clamped, as above its acoustic resonances, so the part that a piezoelectric strain adds is left out.", "The product n³r is largest for about the same light and field as r.", "The ratio of n³r to the clamped permittivity along the field is largest for about the same light and field as r.", "The k-points, the basis and the real-space grids leave an error of up to about 15% of the largest entry of χ⁽²⁾ or of the Raman tensors. That is the program's own bound, whose part from the k-points was 2 to 25 times the true error in our tests.", "The remaining notes are on the crystal's structure and ground state.", "At its size, the gap in r²SCAN is typically 20 to 40% too narrow, by our tests, and can be under half the real one."]}, "run_times": {"this_property": ["r²SCAN DFPT Raman tensors and χ⁽²⁾ with their ground state (8 atoms, 4×4×4 k-mesh, 1,200-point k-mesh for the field's response in a reduced basis): 84 min on 32 vCPUs (AMD EPYC).", "r²SCAN DFPT Γ-point phonons, permittivity and Born charges with their ground state (8 atoms, 128 k-points, 960-point k-mesh for the field's response in a reduced basis): 14 min on 16 vCPUs (AMD EPYC).", "Together these used 49 vCPU-hours."]}}